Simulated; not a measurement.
{"material": "amorphous Si₂Ta₂O₉ on SiGe₃", "family": "amorphous insulators on silicon, germanium and other cubic channels", "design": {"channel": "SiGe3", "host": "Ta", "guest": "Si", "share": 0.5, "nitrogen": 0}, "what": "one cell of amorphous Si₂Ta₂O₉", "formula": "Ta16O72Si16", "method": "Quenched from the melt with the learned potential PET-MAD, which also gave the vibrations, and relaxed with its cell in r²SCAN (our DFT code). The gap with vibrations is from one snapshot, so its difference from the gap at rest is noisy. A gap is at Γ. It passes over one filled level for every 20 anions, and up to as many empty ones that are spread over fewer than ten atoms. The optical permittivity is from r²SCAN in VASP.", "check_against_measurements": {"summary": "This method failed its check, against internal photoemission from one group on 12 channels and photoemission from seven groups on silicon. Between channels, a change in the insulator's conduction edge over the channel's valence edge was 0.68 eV off (root mean square), where 0.5 was allowed and predicting no change gives 0.70. A change of insulator was 0.69 eV off for electrons, against 0.64, and 0.87 for holes, against 0.92. Without silica, both were about twice as far off as predicting no change. Against internal photoemission, the conduction edges of insulators other than silica lay 0.5 eV too low on silicon, on average, and 0.5 eV too high on germanium. Barriers for holes were 0.7 eV too high on average, and Al₂O₃'s and HfO₂'s on silicon 0.9 to 2.3 eV too high. Nine of the alloy channels weren't compared, SiGe among them. The channel's gap, which the barrier for electrons subtracts, is unchecked, as are the density, the permittivity and the bonds.", "properties": {}}, "caveats": ["By our own rule, a cell is partly crystallised if its cations' strongest Bragg peak is over half a perfect crystal's. Glassy ones have 0.15 to 0.4 of it, and some lie between.", "The hybrid's gaps of these glasses can miss those of real films by about 2 eV either way. Silica's is 9.9 eV against a measured 8.9 (Afanas'ev and Stesmans, 2000)."], "quench_ps": 13.8, "partly_crystallised": false, "density_g_cm3": 4.654, "optical_permittivity_zz": 2.95, "gap_ev": {"r2scan": 4.39, "hse06": 5.497, "dielectric_dependent_pbe0": 7.126, "dielectric_dependent_pbe0_with_vibrations": 6.764}, "cations": {"Si": {"anions_around": 4.0, "median_bond_angstrom": 1.624}, "Ta": {"anions_around": 5.5, "median_bond_angstrom": 1.935}}, "largest_force_left_ev_angstrom": 0.045, "structure_from_learned_potential": {"lattice_angstrom": [[11.727, 0.0, 0.0], [0.0, 11.727, 0.0], [0.0, 0.0, 11.727]], "sites_fractional": [["O", 0.1274, 0.7604, 0.0421], ["Si", 0.8528, 0.1553, 0.3335], ["Ta", 0.35, 0.4772, 0.7973], ["Si", 0.9531, 0.4456, 0.0102], ["O", 0.9745, 0.8276, 0.9005], ["O", 0.891, 0.394, 0.5431], ["O", 0.1639, 0.1061, 0.4597], ["Si", 0.8176, 0.0073, 0.135], ["Si", 0.131, 0.0878, 0.7399], ["O", 0.2226, 0.3611, 0.1192], ["O", 0.2455, 0.5401, 0.6895], ["O", 0.6367, 0.4257, 0.4932], ["Si", 0.8082, 0.0754, 0.8753], ["Ta", 0.2287, 0.2646, 0.9925], ["O", 0.5067, 0.7898, 0.9344], ["O", 0.6938, 0.8761, 0.3345], ["O", 0.8871, 0.7748, 0.3594], ["O", 0.4798, 0.9987, 0.9832], ["Ta", 0.1393, 0.6556, 0.6437], ["O", 0.0225, 0.3345, 0.9595], ["Ta", 0.5643, 0.9377, 0.8559], ["Si", 0.7857, 0.7982, 0.2662], ["O", 0.4577, 0.6285, 0.7708], ["O", 0.3622, 0.4761, 0.313], ["O", 0.2519, 0.7153, 0.5463], ["O", 0.8714, 0.9922, 0.7871], ["O", 0.9964, 0.6625, 0.2066], ["O", 0.8412, 0.0432, 0.007], ["O", 0.9914, 0.9442, 0.4931], ["Si", 0.7782, 0.5431, 0.835], ["O", 0.8355, 0.8709, 0.1592], ["O", 0.8581, 0.6263, 0.506], ["Ta", 0.5197, 0.6343, 0.947], ["O", 0.5606, 0.6114, 0.1035], ["O", 0.8453, 0.4662, 0.9287], ["O", 0.261, 0.1162, 0.7008], ["O", 0.2018, 0.5901, 0.1579], ["Si", 0.3636, 0.031, 0.6564], ["O", 0.3043, 0.9063, 0.6362], ["O", 0.3331, 0.1845, 0.3399], ["O", 0.2992, 0.8956, 0.4082], ["O", 0.0383, 0.1054, 0.6389], ["Ta", 0.8488, 0.8264, 0.7967], ["O", 0.4475, 0.57, 0.5441], ["O", 0.4599, 0.7891, 0.5232], ["O", 0.8412, 0.66, 0.8072], ["Si", 0.0354, 0.0758, 0.5037], ["O", 0.7662, 0.4695, 0.7179], ["O", 0.3926, 0.5375, 0.9507], ["Si", 0.3276, 0.8273, 0.5244], ["O", 0.5682, 0.8289, 0.7243], ["O", 0.9183, 0.4084, 0.1375], ["Ta", 0.481, 0.4649, 0.4423], ["O", 0.2527, 0.3608, 0.8654], ["O", 0.8056, 0.8343, 0.6312], ["O", 0.343, 0.0027, 0.1993], ["O", 0.7045, 0.457, 0.1886], ["O", 0.739, 0.0934, 0.384], ["O", 0.4612, 0.0188, 0.7527], ["Si", 0.0882, 0.647, 0.103], ["O", 0.1242, 0.9641, 0.7952], ["O", 0.1824, 0.1156, 0.037], ["O", 0.0961, 0.1818, 0.8373], ["O", 0.6531, 0.5694, 0.8869], ["O", 0.1063, 0.5263, 0.3511], ["Ta", 0.2221, 0.4602, 0.2505], ["Ta", 0.9246, 0.8012, 0.5323], ["Ta", 0.9743, 0.6137, 0.3608], ["Ta", 0.2357, 0.2603, 0.4566], ["O", 0.0406, 0.5289, 0.6234], ["O", 0.1785, 0.7219, 0.7947], ["Si", 0.0126, 0.3941, 0.6116], ["O", 0.7181, 0.8527, 0.8801], ["O", 0.6634, 0.6315, 0.604], ["Si", 0.6601, 0.0078, 0.3094], ["O", 0.8622, 0.203, 0.8576], ["Si", 0.8237, 0.4071, 0.2376], ["O", 0.4528, 0.393, 0.7327], ["O", 0.3984, 0.0727, 0.5285], ["O", 0.8643, 0.4946, 0.3362], ["Si", 0.9837, 0.2642, 0.8435], ["O", 0.1211, 0.3249, 0.559], ["O", 0.0348, 0.5555, 0.0128], ["Ta", 0.528, 0.7002, 0.6431], ["O", 0.3711, 0.3465, 0.4904], ["O", 0.817, 0.2815, 0.2915], ["O", 0.5617, 0.5568, 0.3274], ["O", 0.1668, 0.3262, 0.3348], ["O", 0.8965, 0.0809, 0.2239], ["O", 0.671, 0.0648, 0.8578], ["Ta", 0.3739, 0.0353, 0.3635], ["O", 0.5291, 0.0246, 0.3389], ["O", 0.372, 0.2006, 0.0054], ["O", 0.948, 0.1568, 0.4328], ["Ta", 0.7649, 0.5008, 0.5607], ["Ta", 0.1356, 0.8359, 0.8954], ["Si", 0.6357, 0.5766, 0.214], ["O", 0.9839, 0.3484, 0.7378], ["O", 0.2649, 0.9149, 0.9651], ["O", 0.6859, 0.0334, 0.1751], ["O", 0.0073, 0.7685, 0.67], ["O", 0.0541, 0.7006, 0.4777], ["O", 0.7299, 0.6785, 0.2299], ["Ta", 0.3336, 0.0355, 0.0445]]}, "structure_after_r2scan": {"lattice_angstrom": [[11.605, -0.136, 0.054], [-0.136, 11.847, -0.002], [0.054, -0.002, 11.67]], "sites_fractional": [["O", 0.1314, 0.7573, 0.0391], ["Si", 0.8519, 0.1583, 0.3345], ["Ta", 0.3491, 0.4792, 0.7957], ["Si", 0.9506, 0.4446, 0.01], ["O", 0.9712, 0.8245, 0.9036], ["O", 0.8882, 0.3931, 0.5432], ["O", 0.1649, 0.1077, 0.4598], ["Si", 0.825, 0.0086, 0.1357], ["Si", 0.1299, 0.0873, 0.7412], ["O", 0.2218, 0.3595, 0.1138], ["O", 0.2439, 0.5405, 0.6892], ["O", 0.6344, 0.4274, 0.4922], ["Si", 0.8116, 0.0703, 0.8757], ["Ta", 0.222, 0.2627, 0.9876], ["O", 0.5002, 0.79, 0.9378], ["O", 0.6967, 0.8736, 0.3334], ["O", 0.8911, 0.7736, 0.3598], ["O", 0.4766, 0.999, 0.9879], ["Ta", 0.1408, 0.6555, 0.6429], ["O", 0.018, 0.3333, 0.9599], ["Ta", 0.5607, 0.9353, 0.8609], ["Si", 0.7917, 0.7993, 0.2656], ["O", 0.4557, 0.6316, 0.7706], ["O", 0.3648, 0.4752, 0.3079], ["O", 0.2571, 0.7139, 0.5458], ["O", 0.8716, 0.987, 0.786], ["O", 0.9999, 0.6608, 0.2054], ["O", 0.8509, 0.0419, 0.0063], ["O", 0.9913, 0.9461, 0.4943], ["Si", 0.7752, 0.541, 0.8361], ["O", 0.8469, 0.8752, 0.1619], ["O", 0.8602, 0.627, 0.5082], ["Ta", 0.5174, 0.6355, 0.9489], ["O", 0.5615, 0.6135, 0.1045], ["O", 0.8415, 0.4654, 0.9301], ["O", 0.2629, 0.1131, 0.7029], ["O", 0.2056, 0.5873, 0.1533], ["Si", 0.3653, 0.0287, 0.6588], ["O", 0.3047, 0.9043, 0.6386], ["O", 0.3405, 0.1871, 0.3453], ["O", 0.2972, 0.8968, 0.4107], ["O", 0.0379, 0.1081, 0.6405], ["Ta", 0.8451, 0.8229, 0.7991], ["O", 0.4459, 0.5745, 0.5428], ["O", 0.4648, 0.7942, 0.5224], ["O", 0.8406, 0.6577, 0.8075], ["Si", 0.0339, 0.0776, 0.5047], ["O", 0.7637, 0.4677, 0.7187], ["O", 0.3902, 0.5367, 0.9517], ["Si", 0.3309, 0.8287, 0.5249], ["O", 0.569, 0.8294, 0.7264], ["O", 0.9163, 0.4097, 0.1392], ["Ta", 0.4809, 0.4697, 0.4417], ["O", 0.2488, 0.3626, 0.8628], ["O", 0.8056, 0.8295, 0.6321], ["O", 0.3341, 0.0089, 0.2016], ["O", 0.7019, 0.4585, 0.1915], ["O", 0.7371, 0.0913, 0.3824], ["O", 0.4615, 0.0166, 0.7567], ["Si", 0.0919, 0.6437, 0.1004], ["O", 0.1183, 0.9644, 0.7948], ["O", 0.1751, 0.1162, 0.0406], ["O", 0.0977, 0.1836, 0.8385], ["O", 0.6491, 0.568, 0.8874], ["O", 0.1063, 0.5231, 0.3474], ["Ta", 0.2236, 0.4581, 0.2457], ["Ta", 0.9271, 0.8004, 0.5331], ["Ta", 0.9776, 0.6136, 0.3606], ["Ta", 0.2349, 0.2634, 0.4539], ["O", 0.0387, 0.5295, 0.6215], ["O", 0.1802, 0.723, 0.7933], ["Si", 0.0109, 0.3952, 0.6102], ["O", 0.7161, 0.8479, 0.886], ["O", 0.6638, 0.6305, 0.6069], ["Si", 0.6608, 0.0027, 0.3072], ["O", 0.8624, 0.1982, 0.8528], ["Si", 0.8206, 0.4083, 0.2409], ["O", 0.4528, 0.3979, 0.7306], ["O", 0.4038, 0.0696, 0.531], ["O", 0.8611, 0.496, 0.34], ["Si", 0.9837, 0.2639, 0.8421], ["O", 0.1185, 0.3274, 0.5556], ["O", 0.0357, 0.5534, 0.0098], ["Ta", 0.5292, 0.7024, 0.6418], ["O", 0.3696, 0.3514, 0.4916], ["O", 0.8141, 0.2832, 0.295], ["O", 0.564, 0.5652, 0.3294], ["O", 0.1668, 0.3234, 0.3298], ["O", 0.8999, 0.0889, 0.2233], ["O", 0.6728, 0.0586, 0.8634], ["Ta", 0.3729, 0.0369, 0.3658], ["O", 0.5276, 0.0166, 0.3345], ["O", 0.3664, 0.1992, 0.9953], ["O", 0.9468, 0.1576, 0.435], ["Ta", 0.7646, 0.5011, 0.5611], ["Ta", 0.1335, 0.8354, 0.8936], ["Si", 0.6383, 0.5797, 0.2136], ["O", 0.9862, 0.3492, 0.7381], ["O", 0.2607, 0.9203, 0.9625], ["O", 0.6901, 0.0278, 0.1725], ["O", 0.0101, 0.7677, 0.6691], ["O", 0.0588, 0.7014, 0.4754], ["O", 0.737, 0.68, 0.2249], ["Ta", 0.3281, 0.0395, 0.0458]]}, "run_times": ["r²SCAN and HSE06 on the channel's crystal in our DFT code (8 atoms): 227 s on 16 vCPUs (AMD EPYC).", "melt, quench and vibrations of the glass with PET-MAD, 6 runs (104 atoms): 1,718 to 2,191 s each on 4 vCPUs (AMD EPYC).", "r²SCAN relaxation of the glass in our DFT code, 6 runs (104 atoms): 182 to 539 s each on 16 vCPUs (AMD EPYC, Intel Xeon).", "levels of the glass in our DFT code, once with HSE06 and twice with dielectric-dependent PBE0, 6 runs (104 atoms): 229 to 577 s each on 16 vCPUs (AMD EPYC, Intel Xeon).", "melt and quench of the insulator on the channel with PET-MAD, 10 runs (234 atoms): 808 to 2,080 s each on 16 vCPUs (AMD EPYC).", "r²SCAN relaxation of the stack in our DFT code, 10 runs (234 atoms): 269 to 484 s each on 16 vCPUs (AMD EPYC, Intel Xeon)."]}